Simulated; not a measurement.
{"formula": "InAl3As4", "space_group": "P-43m", "property": "a dopant's or impurity's charge states, levels and formation energy", "of": {"defect": "Cu on In's site"}, "series": ["Guests on In's site in InAl3As4 (P-43m)", "Cu on In's site in different crystals"], "results": {"r²SCAN": {"method": {"name": "r²SCAN supercell at one k-point, searched from several starting structures in PBEsol, corrected for its size, and set against HSE06's band edges, with the energies of the states that are stable or nearly so from a larger supercell of 96 atoms", "program": "VASP 6.6.1 for the supercells and the alignment of the band edges, and our DFT code for the host's permittivities, gap in HSE06 and competing phases, with our own scripts for the search, the relaxations and the size correction", "known_error": "As it's run here, against 45 measured levels of 3d metals on a site (19 in Si or Ge), this method was 0.21 eV off on average, or 17% of the gap (101% at worst), and mostly too high, where guessing mid-gap is 24% off. Any that it didn't find in the gap (8) count as at its edge. That missed our pass mark, since it often mistook the change from one guest to another. As it's run here, 30 levels of 3d metals were 0.19 eV from measured ones on average, or 22% of their mean depth, and mostly too high. Any that it didn't find in the gap (1) count as at its edge. The tests of the method as it's run here weren't blind: the calculation, and our rules for which values count, were refined after results on those cases had been seen, though nothing was fitted to them. With earlier builds and no larger supercell, a blind test passed our mark on 28 levels of Ti to Cu, nearly all in tetrahedral semiconductors, whose depths were 0.18 eV from measured ones on average (21% of the mean depth), though both in gaps of over 3.5 eV were 0.8 eV too high. Localised holes have come out as much as 0.8 eV too deep, which for Zn in Ga₂O₃ was 108% of the measured depth. Formation energies were checked only for 8 interstitial 3d metals in Si, and were 0.43 eV (16%) from measured ones on average, and mostly too low.", "formation_energies": "They are VASP's, all shifted by under 0.01 eV, which is our DFT code's difference from it on single points at a charge of −2, each with its own elements. That is because VASP's PAW files here are lighter."}, "values": {"host_band_gap_in_HSE06_eV": 2.15, "stable_charges": [1, 0, -1, -2], "transition_levels": [{"charges": "+1/0", "above_valence_band_eV": 0.07, "below_conduction_band_eV": 2.08}, {"charges": "0/-1", "above_valence_band_eV": null, "below_conduction_band_eV": null}, {"charges": "-1/-2", "rests_on": "the carrier's orbital in the distorted cell without it, which avoids self-interaction", "above_valence_band_eV": 1.22, "below_conduction_band_eV": 0.93, "kind": "hole localised at the defect"}], "formation_energy_with_fermi_level_at_valence_band_top_eV": {"+2": 2.12, "+1": 1.43, "0": 1.5, "-1": 1.96, "-2": 3.18}, "formation_energy_with_fermi_level_in_mid_gap_eV": 0.89, "growth_for_these_energies": {"favours_the_defect": "most", "chemical_potentials_from_elements_at_0_K_eV": {"Cu": 0.0, "In": -0.77}, "in_equilibrium_with": ["the phases into which the crystal would decompose, in its place", "elemental Cu", "solid CuAs₁₀ (structure by analogy)", "solid InAs from the Materials Project"]}, "unpaired_electrons": {"+1": null, "0": null, "-1": 1, "-2": 0}, "capture_of_a_carrier": {"charge_before": -1, "captures": "electron", "zero_phonon_line_eV": 0.93, "relaxation_energy_eV": 0.17, "mean_phonon_energy_meV": 29, "huang_rhys_factor": 5.8, "classical_barrier_to_nonradiative_capture_eV": 0.88, "emission_peak_if_radiative_eV": 0.77, "emission_width_at_300_K_eV": 0.23}}, "bader_charges": {"method": "Bader's partition of r²SCAN's density in our DFT code, on VASP's structures and spins, in units of e. They are usually much smaller than formal charges.", "by_the_cell's_charge": {"+1": {"guest": 0.32, "atom_that_it_replaces": 0.83, "nearest_neighbours": [{"element": "As", "count": 4, "mean_charge": -1.54, "in_the_perfect_crystal": -1.78}]}, "0": {"guest": 0.32, "atom_that_it_replaces": 0.83, "nearest_neighbours": [{"element": "As", "count": 4, "mean_charge": -1.65, "in_the_perfect_crystal": -1.78}]}, "−2": {"guest": 0.21, "atom_that_it_replaces": 0.83, "nearest_neighbours": [{"element": "As", "count": 4, "mean_charge": -1.86, "in_the_perfect_crystal": -1.78}]}}}, "second_code": {"method": "Our DFT code repeated the stable states in r²SCAN as single points on VASP's structures and spins, with its own PAW files and its own energies of the elements. It then searched each for a lower electronic state, with the spin free and the atoms held. The structures, the band edges, any change in a larger supercell and any hydrogen-like estimate are taken from the first calculation, so those aren't checked. For a localised carrier only the closed shell at its structure was repeated, since its energy is taken from that.", "levels_above_valence_band": {"(+1/0)": {"VASP_eV": 0.07, "dft_eV": 0.07, "difference_as_percent_of_the_gap": -0.1}, "(−1/−2)": {"VASP_eV": 1.22, "dft_eV": 1.22, "difference_as_percent_of_the_gap": -0.1}}, "formation_energy_from_the_elements_in_mid_gap": {"VASP_eV": 1.65, "dft_eV": 1.66, "difference_as_percent": 0.2}, "search_by_charge": {"+1": "It found no state more than 0.05 eV lower.", "0": "It found no state more than 0.05 eV lower.", "−2": "It found no state more than 0.05 eV lower."}}}, "HSE06": {"method": {"name": "HSE06 supercell at one k-point, with the atoms relaxed from where r²SCAN left them after a search in PBEsol, and corrected for its size, with r²SCAN's changes of energy in a larger supercell of 96 atoms", "program": "Our DFT code, after the semilocal runs in VASP 6.6.1, with our own scripts for the search, the relaxations and the size correction", "known_error": "As it's run here, against 45 measured levels of 3d metals on a site (19 in Si or Ge), this method was 0.18 eV off on average, or 16% of the gap (101% at worst), where guessing mid-gap is 24% off. Any that it didn't find in the gap (7) count as at its edge. That missed our pass mark, since it often mistook the change from one guest to another. As it's run here, 30 levels of 3d metals were 0.18 eV from measured ones on average, or 21% of their mean depth. Any that it didn't find in the gap (5) count as at its edge. The tests of the method as it's run here weren't blind: the calculation, and our rules for which values count, were refined after results on those cases had been seen, though nothing was fitted to them. It usually binds a localised hole less deeply than the study in r²SCAN does."}, "values": {"host_band_gap_eV": 2.15, "stable_charges": [0, -1, -2], "transition_levels": [{"charges": "0/-1", "above_valence_band_eV": 0.46, "below_conduction_band_eV": 1.69}, {"charges": "-1/-2", "above_valence_band_eV": 0.97, "below_conduction_band_eV": 1.18}], "capture_of_a_carrier": {"charge_before": -1, "captures": "electron", "zero_phonon_line_eV": 1.18, "relaxation_energy_eV": 0.19, "mean_phonon_energy_meV": 29, "huang_rhys_factor": 6.5, "classical_barrier_to_nonradiative_capture_eV": 1.29, "emission_peak_if_radiative_eV": 0.99, "emission_width_at_300_K_eV": 0.24}}}, "DD-RSH-CAM": {"method": {"name": "DD-RSH-CAM supercell at one k-point, with the atoms relaxed from where r²SCAN left them after a search in PBEsol, and also from where the other hybrid did, and corrected for its size, with r²SCAN's changes of energy in a larger supercell of 96 atoms", "program": "Our DFT code, after the semilocal runs in VASP 6.6.1, with our own scripts for the search, the relaxations and the size correction", "known_error": "As it's run here, against 42 measured levels of 3d metals on a site (19 in Si or Ge), this method was 0.23 eV off on average, or 19% of the gap (89% at worst), where guessing mid-gap is 24% off. Any that it didn't find in the gap (7) count as at its edge. That missed our pass mark, since it often mistook the change from one guest to another. It gave no value for 3 more. As it's run here, 27 levels of 3d metals were 0.44 eV from measured ones on average, or 51% of their mean depth. We count that as a miss. Any that it didn't find in the gap (7) count as at its edge. It gave no value for 3 more, which may be the harder ones. The tests of the method as it's run here weren't blind: the calculation, and our rules for which values count, were refined after results on those cases had been seen, though nothing was fitted to them. Localised holes have come out over 1 eV too deep, which for Li in MgO is over 150% of the measured depth."}, "values": {"host_band_gap_eV": 2.26, "stable_charges": [0, -1, -2], "transition_levels": [{"charges": "0/-1", "above_valence_band_eV": 0.25, "below_conduction_band_eV": 2.0, "doubt": "Its hole may be widely spread, which in so small a cell makes it too deep"}, {"charges": "-1/-2", "above_valence_band_eV": 1.47, "below_conduction_band_eV": 0.79}]}}}, "formation_energy_from_the_elements_in_mid_gap": {"about": "The guest comes from its element at 0 K, and any atom that it replaces returns to its own, so no compound limits their chemical potentials. The Fermi level is in the middle of HSE06's gap, and each method has its own lowest charge there. The elements have r²SCAN's structures and magnetic orders in each method, but for weak moments and moves worth under 0.05 eV, and any change that r²SCAN found in a larger supercell is added in each. Unless it's noted otherwise, the r²SCAN and rev-vdW-DF2 values are VASP's, shifted by our DFT code's difference from it on single points in r²SCAN. The HSE06 value comes from the same code and supercells as its levels, with no dispersion forces. The rev-vdW-DF2 value comes from single points in VASP on r²SCAN's structures and spins, at each charge within 0.5 eV of the lowest in r²SCAN. HSE06's and rev-vdW-DF2's formation energies haven't been checked against measurements. The charge in mid-gap is −1 in r²SCAN, −2 in HSE06.", "r²SCAN": {"program": "VASP, shifted towards our DFT code", "charge": -1, "energy_eV": 1.66}, "HSE06": {"program": "our DFT code", "charge": -2, "energy_eV": 1.58, "by_charge_with_fermi_level_at_valence_band_top_eV": {"0": 2.29, "−1": 2.75, "−2": 3.73}}, "rev-vdW-DF2": {"no_value": "In r²SCAN the state in mid-gap has a localised carrier that this functional isn't expected to hold, so it wasn't run."}, "agreement": {"on_the_sign": "they agree", "spread_eV": 0.08, "spread_as_percent_of_the_mean_size": 5}}, "explaining_quantities": {"about": "These are for the first supercell, and the charges that came out stable, except those whose energy is only an estimate. Each functional relaxes from the last one's structure, and stops once it's predicted to gain under 8 meV more (16 in r²SCAN, after its first step), so distances may be a few hundredths of an Å off its own minimum, or still the last one's. One k-point can split bonds that should be equal, by as much as 6% for a soft centre in a narrow gap, and so a splitting of that size doesn't show a real distortion. A guest's move off its site may be false too. Orbitals are Kohn–Sham ones at the supercell's one k-point, which misses the band edges, and count from that functional's own valence-band top with no correction for the cell's charge, so they aren't transition levels. The nearest atoms needn't all be bonded.", "host_band_edges_on_r²SCAN's_structure_with_the_mean_potentials_aligned": {"r²SCAN": {"valence_band_top_eV": 0.0, "conduction_band_bottom_eV": 1.87}, "HSE06": {"valence_band_top_eV": -0.21, "conduction_band_bottom_eV": 1.94}}, "host_static_permittivity_in_r²SCAN_principal_values": [11.2, 11.2, 11.2], "r²SCAN": {"moments_and_shares": "within VASP's atomic spheres", "nearest_atoms_of_the_replaced_atom_Å": {"As": [2.61, 2.61, 2.61, 2.61]}, "by_charge": {"+1": {"is_settled": false, "nearest_atoms_Å": {"As": [2.42, 2.42, 2.43, 2.43]}, "guest_off_its_site_Å": 0.01, "largest_move_of_a_host_atom_Å": 0.19, "the_cell's_moment_μB": 3, "moment_on_the_guest_μB": 0.45, "highest_filled_orbital": {"eV": -0.38, "percent_on_the_guest": 11}, "lowest_empty_orbital": {"eV": -0.08, "percent_on_the_guest": 27}}, "0": {"is_settled": false, "nearest_atoms_Å": {"As": [2.38, 2.39, 2.45, 2.45]}, "guest_off_its_site_Å": 0.08, "largest_move_of_a_host_atom_Å": 0.21, "the_cell's_moment_μB": 2, "moment_on_the_guest_μB": 0.39, "highest_filled_orbital": {"eV": -0.14, "percent_on_the_guest": 28}, "lowest_empty_orbital": {"eV": 0.19, "percent_on_the_guest": 33}}, "-1": {"nearest_atoms_Å": {"As": [2.41, 2.41, 2.41, 2.42]}, "guest_off_its_site_Å": 0.01, "largest_move_of_a_host_atom_Å": 0.21, "percent_of_the_trapped_carrier_on_the_guest": 56}, "-2": {"nearest_atoms_Å": {"As": [2.39, 2.39, 2.39, 2.39]}, "guest_off_its_site_Å": 0.0, "largest_move_of_a_host_atom_Å": 0.22, "the_cell's_moment_μB": 0, "highest_filled_orbital": {"eV": 0.54, "percent_on_the_guest": 56}, "lowest_empty_orbital": {"eV": 2.36, "percent_on_the_guest": 2}}}}, "HSE06": {"moments_and_shares": "Hirshfeld's and Voronoi's, in our DFT code", "nearest_atoms_of_the_replaced_atom_Å": {"As": [2.6, 2.6, 2.6, 2.6]}, "by_charge": {"0": {"nearest_atoms_Å": {"As": [2.39, 2.4, 2.46, 2.47]}, "guest_off_its_site_Å": 0.08, "largest_move_of_a_host_atom_Å": 0.19, "the_cell's_moment_μB": 2, "moment_on_the_guest_μB": 0.42, "highest_filled_orbital": {"eV": -0.24, "percent_on_the_guest": 13}, "lowest_empty_orbital": {"eV": 0.53, "percent_on_the_guest": 20}}, "-1": {"nearest_atoms_Å": {"As": [2.41, 2.42, 2.42, 2.42]}, "guest_off_its_site_Å": 0.01, "largest_move_of_a_host_atom_Å": 0.21, "the_cell's_moment_μB": 1, "moment_on_the_guest_μB": 0.33, "highest_filled_orbital": {"eV": -0.03, "percent_on_the_guest": 15}, "lowest_empty_orbital": {"eV": 0.87, "percent_on_the_guest": 31}}, "-2": {"nearest_atoms_Å": {"As": [2.4, 2.41, 2.41, 2.41]}, "guest_off_its_site_Å": 0.0, "largest_move_of_a_host_atom_Å": 0.2, "the_cell's_moment_μB": 0, "highest_filled_orbital": {"eV": 0.28, "percent_on_the_guest": 25}, "lowest_empty_orbital": {"eV": 2.65, "percent_on_the_guest": 1}}}}, "DD-RSH-CAM": {"moments_and_shares": "Hirshfeld's and Voronoi's, in our DFT code", "nearest_atoms_of_the_replaced_atom_Å": {"As": [2.61, 2.61, 2.61, 2.61]}, "by_charge": {"0": {"nearest_atoms_Å": {"As": [2.43, 2.43, 2.44, 2.74]}, "guest_off_its_site_Å": 0.16, "largest_move_of_a_host_atom_Å": 0.2, "the_cell's_moment_μB": 2, "moment_on_the_guest_μB": 0.92, "highest_filled_orbital": {"eV": -0.42, "percent_on_the_guest": 2}, "lowest_empty_orbital": {"eV": 0.47, "percent_on_the_guest": 9}}, "-1": {"nearest_atoms_Å": {"As": [2.46, 2.46, 2.47, 2.47]}, "guest_off_its_site_Å": 0.01, "largest_move_of_a_host_atom_Å": 0.16, "the_cell's_moment_μB": 1, "moment_on_the_guest_μB": 0.86, "highest_filled_orbital": {"eV": -0.28, "percent_on_the_guest": 6}, "lowest_empty_orbital": {"eV": 2.68, "percent_on_the_guest": 42}}, "-2": {"nearest_atoms_Å": {"As": [2.42, 2.42, 2.42, 2.42]}, "guest_off_its_site_Å": 0.0, "largest_move_of_a_host_atom_Å": 0.19, "the_cell's_moment_μB": 0, "highest_filled_orbital": {"eV": 0.17, "percent_on_the_guest": 17}, "lowest_empty_orbital": {"eV": 2.75, "percent_on_the_guest": 1}}}}}, "structure": {"host": {"relaxed_in": "r²SCAN", "relaxed_by": "our DFT code", "cell": {"a": 5.781}, "sites": [["In", "1a", 0, 0, 0], ["Al", "3c", 0, 0.5, 0.5], ["As", "4e", 0.2605, 0.2605, 0.2605]], "starting_structure": "an ordered model of a disordered alloy, made by putting other elements into a structure from the Materials Project or the Crystallography Open Database and relaxing it with the learned potential PET-OMat"}, "defect_in_r²SCAN": {"supercell_vectors_Å": [[-5.781, -5.781, 5.781], [-5.781, 5.781, 5.781], [-5.781, 0.0, -11.561]], "the_16_nearest_atoms_from_the_guest_by_charge_Å": {"+1, not settled": [["As", 1.41, 1.39, 1.39], ["As", -1.41, 1.39, -1.4], ["As", 1.41, -1.39, -1.4], ["As", -1.41, -1.4, 1.4], ["Al", 0.04, -2.85, 2.85], ["Al", -0.04, -2.85, -2.85], ["Al", -0.03, 2.85, 2.86], ["Al", 0.03, 2.85, -2.86], ["Al", -2.86, -2.86, -0.03], ["Al", -2.86, 2.86, 0.03], ["Al", 2.87, -2.86, 0.03], ["Al", 2.87, 2.86, -0.04], ["Al", -2.87, -0.03, -2.87], ["Al", 2.88, -0.03, 2.86], ["Al", -2.87, 0.02, 2.88], ["Al", 2.87, 0.02, -2.88]], "0, not settled": [["As", 1.45, -1.26, -1.4], ["As", -1.46, -1.25, 1.42], ["As", -1.42, 1.46, -1.35], ["As", 1.4, 1.46, 1.38], ["Al", 0.0, -2.73, -2.82], ["Al", 0.0, -2.73, 2.83], ["Al", 2.87, -2.75, -0.01], ["Al", -2.87, -2.75, 0.02], ["Al", -2.87, 0.07, -2.84], ["Al", 2.86, 0.06, 2.85], ["Al", 0.01, 2.91, -2.83], ["Al", -0.03, 2.91, 2.84], ["Al", 2.89, 0.08, -2.88], ["Al", 2.86, 2.93, -0.02], ["Al", -2.9, 0.08, 2.9], ["Al", -2.87, 2.93, 0.04]], "-1": [["As", 1.4, 1.35, 1.42], ["As", 1.41, -1.33, -1.44], ["As", -1.44, -1.32, 1.41], ["As", -1.43, 1.34, -1.42], ["Al", 2.83, -2.8, -0.04], ["Al", -0.04, -2.81, 2.83], ["Al", 2.82, 2.82, 0.02], ["Al", -0.03, 2.82, -2.84], ["Al", 0.01, 2.82, 2.84], ["Al", -2.84, 2.82, -0.02], ["Al", 0.02, -2.81, -2.85], ["Al", -2.86, -2.81, 0.03], ["Al", 2.86, 0.03, 2.88], ["Al", -2.89, 0.03, -2.89], ["Al", 2.88, -0.02, -2.89], ["Al", -2.91, -0.01, 2.88]], "-2": [["As", 1.37, -1.39, -1.38], ["As", 1.37, 1.38, 1.38], ["As", -1.38, -1.39, 1.38], ["As", -1.38, 1.38, -1.38], ["Al", 2.82, 2.83, 0.04], ["Al", -0.03, 2.83, -2.83], ["Al", -2.83, 2.83, -0.03], ["Al", -2.83, 0.04, -2.83], ["Al", 0.03, 2.83, 2.83], ["Al", 2.83, 0.05, 2.83], ["Al", 2.83, -0.05, -2.84], ["Al", -2.83, -0.06, 2.84], ["Al", 2.83, -2.85, -0.05], ["Al", -2.83, -2.85, 0.06], ["Al", 0.05, -2.85, -2.84], ["Al", -0.06, -2.85, 2.84]]}}}, "notes": {"on all the methods": ["Charges from +4 to −4 were calculated, in a supercell of 48 atoms whose images lie 10.0 Å apart. There, at one mean-value k-point, away from Γ, VASP relaxed 43 defect structures with PBEsol, and then, with r²SCAN, the best at each charge that the defect held. A relaxation stops, often at its first step in the second functional, once it is predicted to gain under 4 meV more in the first or 8 meV in the second (16 after its first step), and that gain is counted. One that runs out of steps may have up to 50 meV left. The size correction (after Kumagai and Oba) uses a static permittivity of 11.2. Of the structures in PBEsol, 16 began from random distortions, at charges of +1, 0, −1 and −2. Where PBEsol left other forms near the best there, the lowest few were relaxed in r²SCAN too. That stage found no clearly lower state that is counted.", "Only the nearest neighbours are listed, so longer bonds may be left out.", "Every value leaves out spin–orbit coupling, which in r²SCAN narrows the host's gap by 0.10 eV (5%).", "The host was relaxed with its symmetry kept. On a coarser k-mesh that both codes took, VASP's gap with the supercell's PAW files differs from our DFT code's in HSE06 by +0.001 eV (+0.0%), and in DD-RSH-CAM by +0.015 eV (+0.7%).", "DD-RSH-CAM's share of exact exchange comes from the electronic permittivity in r²SCAN, and wasn't made self-consistent. Fitted to the screening in the random-phase approximation on r²SCAN's bands, its inverse range is 1.19 Å⁻¹.", "The search can still miss a lower structure. In 91 settled defects of a random sample, twelve further random starting structures at each charge that they held lowered the least energy at some Fermi level by over 0.1 eV in 11, in r²SCAN's first supercell. The median of those falls was 0.4 eV (17% of the gap), and the largest 1.9 eV. Counting unstable charges too, 27 of 424 states fell by over 0.1 eV. This record's values include no such further random structures.", "To scale any error here, 0.1 eV is 4.6% of this crystal's gap in HSE06. The tests and other runs of ours that the methods' notes cite mostly used earlier builds of the programs."], "on r²SCAN": ["Aligned by the mean electrostatic potential, HSE06's valence-band top lies 0.21 eV below r²SCAN's, and its conduction-band bottom 0.07 eV above r²SCAN's, whose gap is 1.87 eV with the supercell's settings. Unless it is said below, a deep level stays put while those edges move, so its depth changes by that edge's shift.", "With r²SCAN, VASP also relaxed the states that are stable or nearly so in a larger supercell, of 96 atoms whose images lie 14.2 Å apart, and corrected them likewise. That changed their energies by −0.28 eV at +1, −0.18 eV at 0, −0.08 eV at −1, −0.08 eV at −1 with the hole trapped and −0.05 eV at −2. The results include those changes, while the structures and the relaxation that follows a capture are the first cell's. Any other charge takes the change of the nearest one that was repeated without a trapped carrier. Counting from the valence-band top, the first cell alone gave (0/−1) unsettled at 0.36 eV; (−1/−2) at 1.19 eV.", "Where one more hole or electron leaves the structure and the other spins much as they were, the number of such carriers that are taken to move with their band edge grows by at most one, and beyond the stable charges it doesn't fall. ", "The level (0/−1) isn't settled, since if the localised hole comes out too deep, it comes out too near the valence band. The crossing (0/−2) doesn't depend on that, and lies 0.84 eV above the valence-band top. At the level (−1/−2) the hole is localised on a single Cu (one with 4 As neighbours). Its energy is taken from the orbital that it empties, in the distorted cell with that orbital filled, since r²SCAN would spread it out, and moves with the valence-band top from r²SCAN to HSE06.", "At a charge of −2, it has 4 As at 2.39 Å, where In had 4 As at 2.61 Å. At a charge of 0, with two unpaired electrons and 61% of the atoms' spin on one Cu and two As, it has 4 As at 2.38 to 2.45 Å, where In had 4 As at 2.61 Å. At a charge of +1, with three unpaired electrons and 71% of the atoms' spin on one Cu and four As, it has 4 As at 2.43 Å, where In had 4 As at 2.61 Å. At a charge of −1 the defect has the localised hole. 56% of its orbital is on one Cu, with 16% in all on two As nearby. The Cu's 4 bonds to As, of 2.39 Å, lengthen by 0.02 Å.", "These energies put the crystal 11 meV per atom above its competing phases of other formulas, which is within the functional's error, so it is taken as level with them, which narrows the chemical potentials' range or fixes them.", "At a charge of −1 the defect can capture an electron from the conduction-band bottom, which frees 0.93 eV. The atoms then move, by 2.1 amu^½ Å in mass-weighted distance, and give 0.17 eV to phonons, so the emission peaks at 0.77 eV. Of that relaxation, 0.05 eV is the correction for the cell's size, mostly for the ions' polarisation beyond it. The motion and its forces are only those within the cell. By the forces that set off that motion, the phonons' mean energy is 29 meV, and so the Huang–Rhys factor is 5.8. That makes the band 0.16 eV wide at half its height in the cold, and 0.23 eV at 300 K. The two states' parabolas cross 0.88 eV up, which is the classical barrier to capture without light. Any error in HSE06's gap passes into these energies. Stiff modes rule the phonons' mean energy, so the Huang–Rhys factor is a lower bound. This isn't the light of a transition within Cu's own d or f shells, which wasn't calculated. In our tests of an earlier version of this method in GaN, emission peaks were 0.15 to 0.9 eV too low, or 4 to 26% of its gap.", "Where Cu has a partly filled d or f shell, its levels are less sure, since r²SCAN misplaces such a shell. The spin isn't settled, since in the first supercell, with one unpaired electron the charge of +1 lies only about 0.04 eV higher than with three; and with no unpaired electrons the charge of 0 lies only about 0.07 eV higher than with two.", "These numbers aren't settled, and are only for information. Counted from the valence-band top, the runs put the level (0/−1) at 0.46 eV.", "With the Fermi level at the valence-band top, the formation energy is 4.01 eV at a charge of +4 and 2.90 eV at +3. By these runs those charges are never stable, and in a larger cell the defect may not keep them.", "With the Fermi level less than 0.56 eV below the conduction-band bottom its energy is below zero, so it would form until it had pushed the Fermi level back.", "At a charge of +2, where it isn't stable, the last carriers may be the band's own, which only so small a cell holds near the defect. The level (+1/0) lies inside r²SCAN's own valence band, and would leave the gap if it moved with that edge to HSE06's. The level (+1/0) lies so near the valence-band top that the charge +1 may not be stable.", "The chemical potentials rest on energies at 0 K in r²SCAN, by our DFT code, of the elements, the host and any competing phases, each relaxed within its symmetry and searched for lower magnetic states in small cells. Those phases were picked from lists of known and predicted crystals by earlier calculations and learned potentials' estimates, so one may have been missed. Unmeasured cells that seem to be only the host with a little of the guest weren't counted.", "The potentials depend on a compound of which our lists have no measured structure. If it isn't really so stable, the defect would usually cost less."], "on HSE06": ["Our DFT code then relaxed the perfect cell and ten of the defect's structures in HSE06, on the same lattice. The perfect cell's atoms moved by up to 0.01 Å, which gained 0.00 eV, and the defect's structures were given the same moves beforehand. The valence-band top and the gap of 2.15 eV are HSE06's by our DFT code for the crystal's own cell, whose atoms were relaxed likewise, but on a k-mesh and with its symmetry kept. That hardly changed the gap.", "At each structure's end our DFT code searched for a lower electronic state, with the net spin free. The atoms were held in that search, so it can miss a state that is lower only once they have moved. For the states that count it found none more than 0.03 eV lower.", "With r²SCAN, VASP also relaxed the states that are stable or nearly so in a larger supercell, of 96 atoms whose images lie 14.2 Å apart, and corrected them likewise. That changed their energies by −0.28 eV at +1, −0.18 eV at 0, −0.08 eV at −1 and −0.05 eV at −2. HSE06 wasn't run in that cell, and its energies at those charges are given the same changes. Any other charge takes the change of the nearest one that was repeated without a trapped carrier. Where its own hole is spread and not trapped, that state takes the change of the one without it.", "As the Fermi level rises through the gap, the defect's charge goes from 0 to −1, then −2. (0/−1) lies 0.46 eV above the valence-band top and 1.69 eV below the conduction-band bottom. (−1/−2) lies 0.97 eV above the valence-band top and 1.18 eV below the conduction-band bottom. No positive state was found to be stable in the gap (though the crossing (+1/0) lies only 0.03 eV inside the valence band).", "Counting from the valence-band top, the study from r²SCAN's energies, in the same gap, has (+1/0) at 0.07 eV; (0/−1) unsettled at 0.46 eV; (−1/−2) at 1.22 eV. That study's energy at a charge of −1 isn't plain r²SCAN's, whose self-interaction tends to spread a carrier. The trapped hole's energy is taken from its orbital, as calculated in the same structure without that carrier.", "At a charge of −2, it has 4 As at 2.40 Å, where In had 4 As at 2.60 Å. At a charge of −1, with one unpaired electron and 33% of the atoms' spin on one Cu, it has 4 As at 2.42 Å, where In had 4 As at 2.60 Å. At a charge of 0, with two unpaired electrons and 61% of the atoms' spin on one Cu and three As, it has 4 As at 2.39 to 2.47 Å, where In had 4 As at 2.60 Å.", "In HSE06 some of the charge is in a band at a charge of +4 and +3, so those are left out.", "The defect's own relaxation in HSE06 gained 0.03 eV at +2, 0.03 eV at +1, 0.02 eV at 0, 0.01 eV at −1 and 0.02 eV at −2. With self-interaction taken out, the study in r²SCAN traps a hole 1.22 eV from the valence-band top, at a charge of −1. Methods can differ by half an eV or more on such a carrier, even on one structure.", "At a charge of −1 the defect can capture an electron from the conduction-band bottom, which frees 1.18 eV. The atoms then move, by 2.4 amu^½ Å in mass-weighted distance, and give 0.19 eV to phonons, so the emission peaks at 0.99 eV. Of that relaxation, 0.05 eV is the correction for the cell's size, mostly for the ions' polarisation beyond it. The motion and its forces are only those within the cell. By the forces that set off that motion, the phonons' mean energy is 29 meV, and so the Huang–Rhys factor is 6.5. That makes the band 0.17 eV wide at half its height in the cold, and 0.24 eV at 300 K. The two states' parabolas cross 1.3 eV up, which is the classical barrier to capture without light. Any error in HSE06's gap passes into these energies. Stiff modes rule the phonons' mean energy, so the Huang–Rhys factor is a lower bound. This isn't the light of a transition within Cu's own d or f shells, which wasn't calculated. This hybrid's light, as it's calculated here, wasn't checked against measurement.", "Where Cu has a partly filled d or f shell, its levels are less sure, since its starting structures and spins come from semilocal functionals, and a hybrid too can misplace such a shell.", "The search can miss holes that are trapped on separate anions, and the hybrid was given a further start for them only where its notes say so, on one choice of atoms. So a state with several holes may lie lower than any here, by some tenths of an eV or more, which would move or add levels on the valence band's side."], "on DD-RSH-CAM": ["Our DFT code then relaxed the perfect cell and eleven of the defect's structures in DD-RSH-CAM, on the same lattice. The perfect cell's atoms hardly moved. The valence-band top and the gap of 2.26 eV are DD-RSH-CAM's by our DFT code for the crystal's own cell, whose atoms were relaxed likewise, but on a k-mesh and with its symmetry kept. That hardly changed the gap. DD-RSH-CAM's share of exact exchange falls from 100% at short range to 11% at long range, which is the inverse of the crystal's electronic permittivity, and is half way between at 0.4 Å.", "A carrier is widely spread in the hybrid. In so small a cell such a hole's exchange with itself and the size correction tend to make its level too deep, and it may really be shallow.", "At each structure's end our DFT code searched for a lower electronic state, with the net spin free. The atoms were held in that search, so it can miss a state that is lower only once they have moved. For the states that count it found none more than 0.03 eV lower.", "At a charge of 0 the defect was also relaxed from the structure and spin that it has in HSE06, which gave no clearly lower state that it holds tightly.", "With r²SCAN, VASP also relaxed the states that are stable or nearly so in a larger supercell, of 96 atoms whose images lie 14.2 Å apart, and corrected them likewise. That changed their energies by −0.28 eV at +1, −0.18 eV at 0, −0.08 eV at −1 and −0.05 eV at −2. DD-RSH-CAM wasn't run in that cell, and its energies at those charges are given the same changes. Any other charge takes the change of the nearest one that was repeated without a trapped carrier. Where its own hole is spread and not trapped, that state takes the change of the one without it.", "As the Fermi level rises through the gap, the defect's charge goes from 0 to −1, then −2. (0/−1) lies 0.25 eV above the valence-band top and 2.00 eV below the conduction-band bottom. (−1/−2) lies 1.47 eV above the valence-band top and 0.79 eV below the conduction-band bottom. No positive state was found to be stable in the gap (though the crossing (+1/0) lies only 0.16 eV inside the valence band).", "Counting from the valence-band top, the study from r²SCAN's energies, in HSE06's gap of 2.2 eV, has (+1/0) at 0.07 eV; (0/−1) unsettled at 0.46 eV; (−1/−2) at 1.22 eV. That puts (+1/0) 2.08 eV and (−1/−2) 0.93 eV below HSE06's conduction-band bottom. That study's energy at a charge of −1 isn't plain r²SCAN's, whose self-interaction tends to spread a carrier. The trapped hole's energy is taken from its orbital, as calculated in the same structure without that carrier.", "At a charge of −2, it has 4 As at 2.42 Å, where In had 4 As at 2.61 Å. At a charge of −1, with one unpaired electron and 86% of the atoms' spin on one Cu, it has 4 As at 2.47 Å, where In had 4 As at 2.61 Å. At a charge of 0, with two unpaired electrons and 67% of the atoms' spin on one Cu and one As, it has 4 As at 2.43 to 2.74 Å, where In had 4 As at 2.61 Å.", "In DD-RSH-CAM some of the charge is in a band at a charge of +4 and +3, so those are left out.", "The defect's own relaxation in DD-RSH-CAM gained 0.11 eV at +2, 0.05 eV at +1, 0.25 eV at 0, 0.07 eV at −1 and 0.03 eV at −2. At a charge of 0 a carrier has a wide orbital, which in so small a cell gains up to 0.20 eV too much by exchange with itself, so it may be bound that much less. With self-interaction taken out, the study in r²SCAN traps a hole 1.22 eV from the valence-band top, at a charge of −1. Methods can differ by half an eV or more on such a carrier, even on one structure.", "At a charge of −1 the defect can capture an electron from the conduction-band bottom, which frees 0.79 eV. The atoms then move, by 2.0 amu^½ Å in mass-weighted distance, and give 0.17 eV to phonons, so the emission peaks at 0.62 eV. Of that relaxation, 0.05 eV is the correction for the cell's size, mostly for the ions' polarisation beyond it. The motion and its forces are only those within the cell. By the forces that set off that motion, the phonons' mean energy is 31 meV, and so the Huang–Rhys factor is 5.6. That makes the band 0.17 eV wide at half its height in the cold, and 0.23 eV at 300 K. The two states' parabolas cross 0.56 eV up, which is the classical barrier to capture without light. Any error in DD-RSH-CAM's gap passes into these energies. Stiff modes rule the phonons' mean energy, so the Huang–Rhys factor is a lower bound. This isn't the light of a transition within Cu's own d or f shells, which wasn't calculated. This hybrid's light, as it's calculated here, wasn't checked against measurement.", "Where Cu has a partly filled d or f shell, its levels are less sure, since its starting structures and spins come from semilocal functionals, and a hybrid too can misplace such a shell.", "The search can miss holes that are trapped on separate anions, and the hybrid was given a further start for them only where its notes say so, on one choice of atoms. So a state with several holes may lie lower than any here, by some tenths of an eV or more, which would move or add levels on the valence band's side."]}, "run_times": ["HSE06 single point, with a search for lower states, in our DFT code, 2 runs (48 atoms): 67 to 190 s each on 8 vCPUs (AMD EPYC).", "HSE06 relaxation, with a search for lower states, in our DFT code, 11 runs (48 atoms): 118 to 1,716 s each on 8 vCPUs (AMD EPYC, Intel Xeon).", "HSE06 band edges of the host in our DFT code, 2 runs (8 atoms): 23 to 24 s each on 16 vCPUs (Intel Xeon).", "HSE06 relaxation of the host's own cell in our DFT code (8 atoms): 13 s on 8 vCPUs (AMD EPYC).", "DD-RSH-CAM single point, with a search for lower states, in our DFT code, 2 runs (48 atoms): 188 to 425 s each on 8 vCPUs (Intel Xeon).", "DD-RSH-CAM relaxation, with a search for lower states, in our DFT code, 12 runs (48 atoms): 200 to 7,644 s each on 8 vCPUs (AMD EPYC, Intel Xeon).", "DD-RSH-CAM band edges of the host in our DFT code, 2 runs (8 atoms): 14 to 15 s each on 16 vCPUs (AMD EPYC).", "DD-RSH-CAM relaxation of the host's own cell in our DFT code (8 atoms): 19 s on 8 vCPUs (AMD EPYC).", "HSE06 single point of a reference in our DFT code, 2 runs (1 atoms): 14 to 24 s each on 8 vCPUs (AMD EPYC).", "r²SCAN single point, with a search for lower states, in our DFT code, 5 runs (48 atoms): 49 to 214 s each on 8 vCPUs (AMD EPYC, Intel Xeon).", "r²SCAN single point of a reference in our DFT code, 2 runs (1 atoms): 4 to 12 s each on 8 vCPUs (AMD EPYC, Intel Xeon)."]}